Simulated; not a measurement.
{"formula": "KSi", "space_group": "P-43n", "property": "pair of antisites", "of": {"defect": "K and Si on each other's sites", "ends_as": "another defect, in which an exchanged atom lies far from the site that it was given", "charge": 0}, "method": {"name": "r²SCAN supercell, relaxed in a fixed cell", "program": "dft", "known_error": "It wasn't checked against measurement; in our tests larger cells changed it by up to 0.52 eV, and may change it by more where the two atoms aren't neighbours or leave their sites."}, "notes": ["Two nearby atoms of unlike elements, from among K and Si, were exchanged in a supercell of 64 atoms that repeats every 12.6 Å, and all atoms were relaxed in the fixed cell.", "Only the neutral defect was calculated, though in a crystal with a gap a charged one may cost less.", "An element's sites are numbered in the order in which the structure lists them.", "The remaining notes are on the crystal's structure and ground state.", "The gap in r²SCAN is typically 20 to 30% too narrow, by our tests."], "values": {"energy_to_exchange_two_nearby_atoms_eV": 1.97}, "structure": {"cell": {"a": 12.621}, "sites": [["K", "8e", 0.1663, 0.1663, 0.1663], ["K", "24i", 0.0658, 0.1407, 0.6634], ["Si", "8e", 0.4324, 0.4324, 0.4324], ["Si", "24i", 0.0623, 0.4269, 0.6831]], "relaxed_in": "r²SCAN", "starting_structure": "a measured one from the Crystallography Open Database"}, "ground_state": {"method": "r²SCAN", "program": "dft", "energy_above_hull_meV_per_atom": 0, "magnetic_order": "none"}, "notes_on_the_results": {"notes": ["The cheapest pair that stays exchanged is K1–Si1 (5.11 Å), whose exchange takes 1.97 eV.", "The exchanged Si ends 2.2 Å and the exchanged K ends 2.1 Å from the site that it was given, so the energy is that of what the swap turns into, and not of a plain pair of antisites. The distances that shorten by 0.4 Å or more, to under 3.6 Å, are 3 Si–Si from 3.44 to 2.41 Å. In all, 4 Si and 4 K move by 0.7 to 2.2 Å.", "The crystal's gap in r²SCAN is 1.60 eV, and the swap leaves no level deep in it, and no free electrons or holes.", "A learned potential (PET-OMat) gave DFT its first guesses, and found no other low minimum by pushing the atoms around this pair, leaving aside any in which it goes back. Also relaxed: K2–Si2 (3.32 Å), 0.65 eV higher; K2–Si2 (3.33 Å) from its first guess, 0.69 eV higher; K1–Si1 (3.44 Å), 1.04 eV higher; K2–Si2 (3.33 Å) from a pushed guess, 1.50 eV higher. K2–Si2 (3.50 Å), K2–Si2 (3.51 Å), K2–Si2 (3.62 Å), K1–Si2 (3.63 Å) and K2–Si1 (3.52 Å) don't count, since on relaxing one of the two atoms goes back to its own site. Further pairs were relaxed only with that potential, which puts K2–Si1 (4.61 Å), K1–Si2 (4.77 Å) and K1–Si1 (5.82 Å) higher, though it can misrank them."]}, "run_times": {"this_property": ["The learned potential PET-OMat, relaxations of a supercell with an antisite pair, 2 runs (64 atoms): 52 s (4 defect positions) and 2.1 min (8 defect positions) on 16 vCPUs (AMD EPYC).", "r²SCAN relaxation in a fixed cell, 18 runs (64 atoms, 4 k-points): from 17 s (6 steps) to 4.2 min (spin-polarised, 10 steps) on 16 vCPUs, summing to 19 min.", "r²SCAN single point, 27 runs (64 atoms): from 9 s (4 k-points, spin-polarised) to 63 s (3×3×3 k-mesh) on 16 vCPUs (AMD EPYC), summing to 14 min.", "r²SCAN single point (64 atoms, 4 k-points): 30 s on 4 vCPUs (AMD EPYC).", "Together these used 9.6 vCPU-hours.", "Its runs, timed or not, include those on the perfect crystal."]}}